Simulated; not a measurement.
{"material": "Pm-3m TbMg(110) on P4₂/mnm IrO₂(100)", "family": "joints between two conductors", "design": {"substrate": "IrO2", "film": "TbMg", "fit": 1}, "method": "Our DFT code. r²SCAN+rVV10 with PAW at 480 eV and a dipole correction, on two stoichiometric slabs that meet at one interface, in vacuum. Each slab is about 12 Å thick. The learned potential PET-MAD, with D3, thins the strained film, relaxes each slab's far face, and searches the placings of a few stored endings. It moves a magnetic metal, and some other magnets, only as a whole, and those thin as a usual metal does. For up to three pairs of endings, DFT then relaxes up to 6 Å on each side of the interface, with the rest of the film rigid, and the same atoms of each slab alone. The values are those of the pair with the highest work of separation less the cost of its two cuts, which is the potential's less what the bare slabs gain in DFT. The crystals were relaxed once beforehand in VASP's r²SCAN+rVV10, and PET-MAD ranked their faces.", "check_against_measurements": {"summary": "The works were compared with published values for 30 pairs. The 6 pairs of solid elements, whose values rest on estimated surface energies, were 0.27 J/m² off (root mean square), but the 24 of a metal on a carbide, nitride or boride, mostly measured as liquid drops and then raised by 28% (the median by which the solid metals' calculated surface energies exceed their liquids' measured surface tensions), were 1.3 J/m² too high on average, and their differences hardly beat predicting none (1.15 against 1.26 J/m²). The work functions of 41 faces, nearly all of elements, were 0.31 eV off, and 0.11 eV too low on average. Works between other compounds, and the distance, are unchecked. About a fifth of the library was added after this comparison: most of its magnets, ordered alloys and semimetals, every crystal of over 24 atoms, and those with Pr, Nd or a noble gas.", "properties": {"work of separation": {"bar": "missed, with an error in a change of 1.18 J/m², against a bar of 0.45 and 1.44 for predicting no change", "least_change_taken_as_resolved": "1.45 J/m²"}, "contact potential": {"bar": "missed, with an error in a change of 0.41 eV, against a bar of 0.30 and 0.82 for predicting no change", "least_change_taken_as_resolved": "0.45 eV"}}}, "known_limit": "Where our DFT code holds a lanthanide's 4f shell in the core, it uses pslibrary's PAW files with an added f projector. That projector was set by agreement with VASP, so a repeat in VASP isn't wholly independent.", "no_result": "In the learned potential PET-MAD the two crystals' atoms mix at once, so the search found no abrupt interface."}